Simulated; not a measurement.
{"formula": "Mn5GaS8", "space_group": "F-43m", "property": "orbital make-up of the electronic states", "method": {"name": "r²SCAN, with Löwdin's projections of the states", "program": "our DFT code", "known_error": "In our tests on 61 crystals, our DFT code and VASP agreed within 0.05 eV on a centre and 1 point on a share nine times in ten, but another choice of orbitals often changes a share by 10 to 60% of itself, and typically moves a centre by 0.1 eV, or by 0.3 for an early metal's d and 0.7 for a metal's p."}, "notes": ["Our DFT code projects the states on free atoms' orbitals, made orthogonal by Löwdin's method, and our own script averages over energy, so counts and shares are approximate.", "A shell's centre is the mean energy of the middle 80% of its filled states, over all its element's atoms, and its marks are the means around their 10% and 90% points. Its count includes its share of the bonds, so a formally empty shell has one too.", "Energies are from the Fermi level, and states are counted down to −12 eV, or −17 for Ga 4s, Ga 4p and S 3p. A shell may have gaps between its marks, so its centre is a mean and needn't be a level. Weight in a distant band can pull a mark far out, and the centre too.", "Densities of states are of both spins, and are converged to about 5%, except beside narrow peaks and in dips. Those at the Fermi level are averaged over about 0.1 eV, so beside a steep edge they take in its tail.", "The rest of the states lies in shells that aren't named, such as most elements' outer s, or in no orbital, as between the atoms. Most metals' empty p shells aren't projected on, so their neighbours' counts and shares take in part of that weight.", "The remaining notes are on the crystal's structure and ground state.", "Without a U, r²SCAN can turn an insulating sulfide or selenide with moments into a metal, as r²SCAN did GaV₄S₈ in our tests, though most such metals had no gap in HSE06 either.", "r²SCAN can give a metal moments that are too large, or that the real one lacks, and can choose the wrong order.", "r²SCAN's large moments on Mn made several metals' volumes over 5% too large in our tests."], "caution": "The crystal's structure or ground state is in some doubt; see the notes after the results.", "structure": {"cell": {"a": 10.184}, "sites": [["Mn", "4a", 0, 0, 0], ["Mn", "16e", 0.628, 0.628, 0.628], ["Ga", "4c", 0.25, 0.25, 0.25], ["S", "16e", 0.3818, 0.3818, 0.3818], ["S", "16e", 0.8668, 0.8668, 0.8668]], "relaxed_in": "r²SCAN", "starting_structure": "a calculated one from the Alexandria database"}, "values": {"filled_shells": {"Mn 3d": {"electrons_per_atom": 5.3, "centre_eV": -3.2, "lower_mark_eV": -4.8, "upper_mark_eV": -1.0}, "Ga 4s": {"electrons_per_atom": 1.0, "centre_eV": -8.64, "lower_mark_eV": -14.2, "upper_mark_eV": -4.6}, "Ga 4p": {"electrons_per_atom": 1.7, "centre_eV": null, "lower_mark_eV": null, "upper_mark_eV": -2.2}, "S 3p": {"electrons_per_atom": 4.8, "centre_eV": -3.55, "lower_mark_eV": -5.6, "upper_mark_eV": -1.3}}, "states_at_the_fermi_level_per_eV_per_atom": 0.41, "mean_states_per_eV_per_atom_in_ranges_from_the_fermi_level": {"−1.5 to 0 eV": 0.41, "−0.3 to 0 eV": 0.4, "0 to 0.3 eV": 0.4, "0 to 1.5 eV": 0.22}, "shares_at_the_fermi_level_percent": {"S 3p": 58, "Mn 3d": 37, "the rest": 4}, "states_at_the_fermi_level_per_eV_per_atom_of_its_element": {"Mn 3d": 0.43, "Ga 4s": 0.008, "Ga 4p": 0.021, "S 3p": 0.42}}, "ground_state": {"method": "r²SCAN", "program": "our DFT code", "energy_above_hull_meV_per_atom": 32, "magnetic_order": "ferrimagnetic"}, "notes_on_the_results": {"notes": ["Part of Ga 4p lies far down, among the s bands, which pull its lower mark down to −13.6 eV, and can pull its centre too, which comes out at −7.29 eV, so neither is given as a value.", "Within 1.5 eV of the Fermi level the density of states, per eV and atom and averaged over about 0.1 eV, is highest (0.78) at the lower end of that range. Within 1.5 eV of the Fermi level it is lowest (0.035) at +0.75 eV.", "The remaining notes are on the crystal's structure and ground state.", "The Mn ions lie on a symmetry axis and, by a rough count from the net moment, may have their d level partly filled, and no run started from a Jahn–Teller distortion that alternates from ion to ion. So r²SCAN could have missed a gap that needs such a distortion, or an order of the orbitals or charges."]}, "run_times": {"this_property": ["Our DFT code, r²SCAN single point with density of states (14 atoms, 6×6×6 k-mesh, 11×11×11 k-mesh for the density of states, spin-polarised): 36 s on 16 vCPUs (AMD EPYC)."]}}